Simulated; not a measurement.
{"formula": "SnSbS2Br", "space_group": "P2_1/m", "property": "orbital make-up of the electronic states", "method": {"name": "r²SCAN+rVV10, with Löwdin's projections of the states", "program": "our DFT code", "known_error": "In our tests on 61 crystals, our DFT code and VASP agreed within 0.05 eV on a centre and 1 point on a share nine times in ten, but another choice of orbitals often changes a share by 10 to 60% of itself, and typically moves a centre by 0.1 eV, or by 0.3 for an early metal's d and 0.7 for a metal's p."}, "notes": ["Our DFT code projects the states on free atoms' orbitals, made orthogonal by Löwdin's method, and our own script averages over energy, so counts and shares are approximate.", "A shell's centre is the mean energy of the middle 80% of its filled states, over all its element's atoms, and its marks are the means around their 10% and 90% points. Its count includes its share of the bonds, so a formally empty shell has one too.", "Energies are from the valence-band top, and states are counted down to −17 eV. A shell may have gaps between its marks, so its centre is a mean and needn't be a level. Weight in a distant band can pull a mark far out, and the centre too.", "The shares of the highest filled and the lowest empty state are means over any states that are degenerate with them. Those within 0.3 eV can differ, since a flatter band nearby can outweigh that state.", "The rest of the states lies in shells that aren't named, such as most elements' outer s, or in no orbital, as between the atoms.", "These states are calculated without spin–orbit coupling, which would split Br 4p, Sb 5p and Sn 5p.", "The remaining notes are on the crystal's structure and ground state.", "The gap in r²SCAN+rVV10 is typically 20 to 30% too narrow, by our tests."], "values": {"filled_shells": {"Sn 5s": {"electrons_per_atom": 1.8, "centre_eV": -5.29, "lower_mark_eV": -9.0, "upper_mark_eV": -0.9}, "Sn 5p": {"electrons_per_atom": 1.7, "centre_eV": null, "lower_mark_eV": null, "upper_mark_eV": -0.6}, "Sb 5s": {"electrons_per_atom": 1.9, "centre_eV": -8.08, "lower_mark_eV": -12.7, "upper_mark_eV": -1.1}, "Sb 5p": {"electrons_per_atom": 2.3, "centre_eV": null, "lower_mark_eV": null, "upper_mark_eV": -1.9}, "S 3p": {"electrons_per_atom": 4.6, "centre_eV": -2.83, "lower_mark_eV": null, "upper_mark_eV": -0.9}, "Br 4p": {"electrons_per_atom": 5.4, "centre_eV": -2.41, "lower_mark_eV": -4.4, "upper_mark_eV": -1.0}}, "shares_within_0.3_eV_of_the_valence_band_top_percent": {"S 3p": 50, "Sn 5p": 16, "Sn 5s": 15, "Br 4p": 10, "Sb 5s": 6, "Sb 5p": 1, "the rest": 1}, "shares_within_0.3_eV_of_the_conduction_band_bottom_percent": {"Sb 5p": 45, "Sn 5p": 26, "S 3p": 7, "Br 4p": 6, "Sn 5s": 2, "Sb 5s": 1, "the rest": 14}, "shares_of_the_highest_filled_state_percent": {"S 3p": 53, "Sn 5s": 21, "Sn 5p": 17, "Br 4p": 6, "Sb 5s": 1, "the rest": 1}, "shares_of_the_lowest_empty_state_percent": {"Sb 5p": 46, "Sn 5p": 28, "Br 4p": 4, "S 3p": 4, "Sn 5s": 2, "the rest": 15}}, "structure": {"cell": {"a": 7.915, "b": 3.899, "c": 10.1, "beta": 104.58}, "sites": [["Sn", "2e", 0.2187, 0.25, 0.0127], ["Sb", "2e", 0.7168, 0.25, 0.5401], ["S", "2e", 0.4357, 0.25, 0.3534], ["S", "2e", 0.8945, 0.25, 0.8593], ["Br", "2e", 0.1867, 0.25, 0.6443]], "relaxed_in": "r²SCAN+rVV10", "starting_structure": "a calculated one from the Alexandria database"}, "ground_state": {"method": "r²SCAN+rVV10", "program": "our DFT code", "energy_above_hull_meV_per_atom": 77, "magnetic_order": "none"}, "notes_on_the_results": {"notes": ["Part of Sn 5p lies far down, among the s bands, which pull its lower mark down to −12.2 eV, and can pull its centre too, which comes out at −3.39 eV, so neither is given as a value.", "Part of Sb 5p lies far down, among the s bands, which pull its lower mark down to −12.7 eV, and can pull its centre too, which comes out at −4.67 eV, so neither is given as a value.", "Part of S 3p lies far down, among the s bands, which pull its lower mark down to −6.2 eV, so that isn't given as a value."]}, "run_times": {"this_property": ["Our DFT code, r²SCAN+rVV10 single point with density of states (10 atoms, 84 k-points, 672-point k-mesh for the density of states): 32 s on 16 vCPUs (Intel Xeon)."]}}